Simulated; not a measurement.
{"material": "SnSb₂Te₄ on InSe", "family": "stacked monolayers of unlike semiconductors", "design": {"first": "InSe", "second": "SnSb2Te4"}, "what": "The band offsets of one monolayer on another. The barrier for an electron is the second sheet's conduction edge less the first's, and for a hole the first's valence edge less the second's. Where a sheet's two faces are of different elements, the one named last faces the other sheet. A polar sheet's free structure may be given either way up. No sheet's stability was tested. Structures are Cartesian, in Å.", "method": "Each free sheet is relaxed in r²SCAN+rVV10 within its structure type, after a rough relaxation in PBEsol. Its band edges against the vacuum are HSE06's, with r²SCAN's shift by spin–orbit coupling. A slightly strained common cell, relaxed in r²SCAN+rVV10, adds the dipole that joining makes. It stands for a twisted or incommensurate stack, on which the spacing and binding depend. The sheets' mixing of states and screening of each other are left out, as are excitons, and an alloy is one ordered cell. All is in VASP, without spin polarisation.", "check_against_measurements": {"summary": "No barrier for electrons was scored against a measurement in this family. Five between dichalcogenides of Mo, W or Pt were missed by 0.07 eV on average (Baranowski 2017, Li 2021, Catanzaro 2023, Zhao 2024, Zhang 2025). The one that was found for another sheet, from MoS₂ into BN, is converted from two measurements for holes that disagree (Xing 2020, Huberich 2026), and the calculation is 1.3 eV under their mean. The barrier for holes failed its check, mostly through doubtful measurements that it missed by up to 2.8 eV, as from WSe₂ into SnS₂ (Zribi 2019). It was 0.4 to 0.5 eV too small into BN from three dichalcogenides (Ulstrup 2019, Sushko 2020, Magorrian 2022), and 0.4 too large from MoSe₂ into PbI₂ (Xiao 2020). From WS₂ into GaS it is 0.97 eV, against 0.58 for stoichiometric GaS and 0.92 for a sulphur-poor film (Lu 2021). The least change below is a guess from those misses. No binding energy was checked.", "properties": {"barrier for electrons": {"bar": "unchecked", "least_change_taken_as_resolved": "0.6 eV"}}, "failed": {"barrier for holes": "an error in a change of 1.12 eV, against a bar of 0.35 and 1.07 for predicting no change, mostly through three doubtful measurements among nine"}}, "caution": "Some of these results are doubtful; see the notes after them.", "first": {"name": "InSe", "formula": "InSe", "structure_type": "like GaSe, with pairs of bonded cations", "edges_against_the_facing_vacuum_eV": {"r2SCAN": {"valence": -6.247, "conduction": -4.191}, "HSE06": {"valence": -6.51, "conduction": -4.098}, "HSE06_with_spin_orbit_shift": {"valence": -6.481, "conduction": -4.092}}, "edges_in_this_cell's_zone": ["0.26 Å⁻¹ from Γ", "Γ"], "gap_eV": 2.388, "least_direct_gap_eV": 2.426, "vacuum_rise_from_far_to_facing_side_eV": 0.0, "before_relaxing": {"symbols": ["Se", "In", "In", "Se"], "cell": [[4.0348, 0.0, 0.0], [-2.0174, 3.494239, 0.0], [0.0, 0.0, 19.238218]], "positions": [[0.0, 2.329493, 7.0], [0.0, 0.0, 8.199109], [0.0, 0.0, 11.039109], [0.0, 2.329493, 12.238218]]}, "relaxed": {"symbols": ["Se", "In", "In", "Se"], "cell": [[4.011502, 0.0, 0.0], [-2.005751, 3.474063, 0.0], [0.0, 0.0, 19.338105]], "positions": [[-0.0, 2.316042, 7.0], [-0.0, 0.0, 8.276036], [-0.0, 0.0, 11.062069], [-0.0, 2.316042, 12.338105]]}}, "second": {"name": "SnSb2Te4", "formula": "SnSb2Te4", "structure_type": "seven planes, like GeBi₂Te₄", "edges_against_the_facing_vacuum_eV": {"r2SCAN": {"valence": -5.018, "conduction": -4.162}, "HSE06": {"valence": -5.117, "conduction": -4.16}, "HSE06_with_spin_orbit_shift": {"valence": -5.003, "conduction": -4.419}}, "edges_in_this_cell's_zone": ["0.12 Å⁻¹ from Γ", "Γ"], "gap_eV": 0.585, "least_direct_gap_eV": 0.7, "vacuum_rise_from_far_to_facing_side_eV": 0.0, "before_relaxing": {"symbols": ["Sn", "Te", "Te", "Sb", "Sb", "Te", "Te"], "cell": [[4.36111, 0.0, 0.0], [-2.180555, 3.776832, 0.0], [0.0, 0.0, 25.060336]], "positions": [[0.0, 0.0, 12.530168], [0.0, 2.517888, 10.63714], [2.180555, 1.258944, 14.423196], [2.180555, 1.258944, 8.655442], [-0.0, 2.517888, 16.404894], [0.0, 0.0, 7.0], [0.0, 0.0, 18.060336]]}, "relaxed": {"symbols": ["Sn", "Te", "Te", "Sb", "Sb", "Te", "Te"], "cell": [[4.321106, 0.0, 0.0], [-2.160553, 3.742188, 0.0], [0.0, 0.0, 25.060537]], "positions": [[0.0, 0.0, 12.530268], [-0.0, 2.494792, 10.636823], [2.160553, 1.247396, 14.423714], [2.160553, 1.247396, 8.658553], [-0.0, 2.494792, 16.401983], [0.0, 0.0, 7.0], [0.0, 0.0, 18.060537]]}}, "alignment": "type I, with both carriers lowest in SnSb₂Te₄", "barriers_from_first_into_second_eV": {"electron": -0.377, "hole": -1.427}, "stack": {"principal_strains": [[-0.0247, -0.0247], [0.0267, 0.0267]], "spacing_A": 3.559, "rigid_binding_meV_per_A2": 13.1, "rise_of_second_sheet_by_the_dipole_eV": -0.051, "before_relaxing": {"symbols": ["Se", "In", "In", "Se", "Se", "In", "In", "Se", "Se", "In", "In", "Se", "Se", "In", "In", "Se", "Se", "In", "In", "Se", "Se", "In", "In", "Se", "Se", "In", "In", "Se", "Se", "In", "In", "Se", "Se", "In", "In", "Se", "Sn", "Te", "Te", "Sb", "Sb", "Te", "Te", "Sn", "Te", "Te", "Sb", "Sb", "Te", "Te", "Sn", "Te", "Te", "Sb", "Sb", "Te", "Te", "Sn", "Te", "Te", "Sb", "Sb", "Te", "Te", "Sn", "Te", "Te", "Sb", "Sb", "Te", "Te", "Sn", "Te", "Te", "Sb", "Sb", "Te", "Te", "Sn", "Te", "Te", "Sb", "Sb", "Te", "Te"], "cell": [[11.737399, 0.0, 0.0], [-5.868699, 10.164886, 0.0], [0.0, 0.0, 33.827642]], "positions": [[0.0, 2.258863, 7.0], [0.0, 0.0, 8.276036], [0.0, 0.0, 11.062069], [0.0, 2.258863, 12.338105], [-1.956233, 5.647159, 7.0], [-1.956233, 3.388295, 8.276036], [-1.956233, 3.388295, 11.062069], [-1.956233, 5.647159, 12.338105], [-3.912466, 9.035454, 7.0], [-3.912466, 6.77659, 8.276036], [-3.912466, 6.77659, 11.062069], [-3.912466, 9.035454, 12.338105], [3.912466, 2.258863, 7.0], [3.912466, 0.0, 8.276036], [3.912466, 0.0, 11.062069], [3.912466, 2.258863, 12.338105], [1.956233, 5.647159, 7.0], [1.956233, 3.388295, 8.276036], [1.956233, 3.388295, 11.062069], [1.956233, 5.647159, 12.338105], [0.0, 9.035454, 7.0], [0.0, 6.77659, 8.276036], [0.0, 6.77659, 11.062069], [0.0, 9.035454, 12.338105], [7.824933, 2.258863, 7.0], [7.824933, 0.0, 8.276036], [7.824933, 0.0, 11.062069], [7.824933, 2.258863, 12.338105], [5.8687, 5.647159, 7.0], [5.868699, 3.388295, 8.276036], [5.868699, 3.388295, 11.062069], [5.8687, 5.647159, 12.338105], [3.912466, 9.035454, 7.0], [3.912466, 6.77659, 8.276036], [3.912466, 6.77659, 11.062069], [3.912466, 9.035454, 12.338105], [7.855471, 1.622127, 21.297374], [5.340314, 1.138084, 23.190819], [6.178699, 3.558295, 19.403928], [6.178699, 3.558295, 25.169089], [5.340314, 1.138084, 17.425659], [7.855471, 1.622127, 26.827642], [7.855471, 1.622127, 15.767105], [7.017085, 5.978506, 21.297374], [4.501928, 5.494464, 23.190819], [5.340314, 7.914675, 19.403928], [5.340314, 7.914675, 25.169089], [4.501928, 5.494464, 17.425659], [7.017085, 5.978506, 26.827642], [7.017085, 5.978506, 15.767105], [3.663543, 3.074253, 21.297374], [1.148386, 2.590211, 23.190819], [1.986771, 5.010422, 19.403928], [1.986771, 5.010422, 25.169089], [1.148386, 2.590211, 17.425659], [3.663543, 3.074253, 26.827642], [3.663543, 3.074253, 15.767105], [0.31, 0.17, 21.297374], [3.663543, 9.850843, 23.190819], [10.370628, 2.106169, 19.403928], [10.370628, 2.106169, 25.169089], [3.663543, 9.850843, 17.425659], [0.31, 0.17, 26.827642], [0.31, 0.17, 15.767105], [2.825157, 7.430633, 21.297374], [0.31, 6.94659, 23.190819], [1.148386, 9.366801, 19.403928], [1.148386, 9.366801, 25.169089], [0.31, 6.94659, 17.425659], [2.825157, 7.430633, 26.827642], [2.825157, 7.430633, 15.767105], [-0.528386, 4.52638, 21.297374], [8.693856, 4.042337, 23.190819], [-2.205157, 6.462548, 19.403928], [-2.205157, 6.462548, 25.169089], [8.693856, 4.042337, 17.425659], [-0.528386, 4.52638, 26.827642], [-0.528386, 4.52638, 15.767105], [-1.366771, 8.882759, 21.297374], [-3.881928, 8.398717, 23.190819], [2.825157, 0.654042, 19.403928], [2.825157, 0.654042, 25.169089], [-3.881928, 8.398717, 17.425659], [-1.366771, 8.882759, 26.827642], [-1.366771, 8.882759, 15.767105]]}, "relaxed": {"symbols": ["Se", "In", "In", "Se", "Se", "In", "In", "Se", "Se", "In", "In", "Se", "Se", "In", "In", "Se", "Se", "In", "In", "Se", "Se", "In", "In", "Se", "Se", "In", "In", "Se", "Se", "In", "In", "Se", "Se", "In", "In", "Se", "Sn", "Te", "Te", "Sb", "Sb", "Te", "Te", "Sn", "Te", "Te", "Sb", "Sb", "Te", "Te", "Sn", "Te", "Te", "Sb", "Sb", "Te", "Te", "Sn", "Te", "Te", "Sb", "Sb", "Te", "Te", "Sn", "Te", "Te", "Sb", "Sb", "Te", "Te", "Sn", "Te", "Te", "Sb", "Sb", "Te", "Te", "Sn", "Te", "Te", "Sb", "Sb", "Te", "Te"], "cell": [[11.737399, 0.0, 0.0], [-5.868699, 10.164886, 0.0], [0.0, 0.0, 33.926915]], "positions": [[0.000831, 2.25545, 7.001161], [0.001079, 0.000167, 8.341371], [0.004662, 0.00126, 11.132885], [-0.000521, 2.259008, 12.475701], [-1.956954, 5.650649, 7.000689], [-1.950794, 3.391691, 8.331734], [-1.939062, 3.399541, 11.117301], [-1.964105, 5.653473, 12.468964], [-3.91607, 9.034981, 7.001118], [-3.913484, 6.778364, 8.336522], [7.821152, 6.780263, 11.125765], [-3.911011, 9.031916, 12.476598], [3.908219, 2.254823, 7.001766], [-1.956412, 10.157592, 8.33068], [-1.957904, 10.143884, 11.114661], [3.916977, 2.241977, 12.427416], [1.955532, 5.646549, 7.001708], [1.953193, 3.387668, 8.335222], [1.947811, 3.387937, 11.123182], [1.955262, 5.639591, 12.473288], [0.002584, 9.033098, 7.0], [0.000426, 6.775675, 8.337613], [0.001057, 6.772109, 11.130748], [0.016252, 9.0393, 12.45402], [7.828051, 2.260177, 7.002116], [1.959557, 10.163021, 8.330603], [1.969826, 10.160337, 11.11381], [7.824977, 2.272952, 12.417658], [5.866246, 5.652439, 7.001259], [5.8662, 3.38986, 8.323673], [5.862552, 3.391838, 11.097622], [5.852619, 5.642163, 12.443573], [3.91723, 9.036657, 7.000964], [3.908444, 6.78011, 8.335964], [3.89897, 6.785909, 11.124967], [3.917381, 9.042679, 12.474453], [7.859522, 1.617276, 21.472451], [5.340058, 1.137742, 23.353621], [6.18059, 3.55795, 19.579362], [6.178899, 3.559759, 25.318576], [5.339882, 1.132523, 17.645235], [7.855597, 1.623078, 26.925434], [7.857149, 1.595837, 16.042364], [7.012257, 5.989144, 21.470455], [4.500817, 5.496516, 23.356463], [5.33965, 7.914972, 19.605308], [5.340733, 7.914127, 25.316315], [4.494432, 5.494972, 17.634202], [7.015724, 5.977944, 26.926137], [7.041599, 5.985337, 16.020036], [3.663557, 3.069685, 21.473007], [1.150794, 2.592715, 23.358507], [1.987572, 5.016238, 19.576983], [1.983702, 5.010456, 25.312589], [1.139389, 2.593826, 17.62584], [3.664872, 3.074113, 26.925397], [3.658756, 3.101921, 16.033283], [0.305602, 0.167064, 21.463431], [3.66159, 9.852338, 23.359727], [10.374212, 2.105833, 19.590243], [10.370317, 2.108151, 25.314992], [3.666221, 9.844164, 17.627863], [0.311125, 0.169943, 26.926686], [0.307479, 0.166674, 16.000322], [2.834378, 7.434707, 21.468158], [0.309134, 6.945767, 23.35934], [1.14191, 9.366109, 19.580574], [1.149789, 9.362688, 25.316053], [0.313208, 6.940682, 17.620367], [2.825029, 7.43222, 26.926915], [2.823521, 7.435869, 16.003325], [-0.53659, 4.522655, 21.474651], [8.694714, 4.040276, 23.355606], [-2.204114, 6.456998, 19.581896], [-2.201981, 6.464416, 25.313694], [8.699805, 4.053219, 17.6365], [-0.527992, 4.525663, 26.926824], [-0.517273, 4.518719, 16.001264], [-1.367039, 8.885016, 21.475719], [-3.881712, 8.397327, 23.359027], [2.825394, 0.655177, 19.595373], [2.822397, 0.654429, 25.316384], [-3.876981, 8.401356, 17.624107], [-1.367253, 8.882051, 26.926056], [-1.394126, 8.879326, 16.012729]]}}, "notes_on_the_results": {"warnings": ["One barrier is too near zero for this method to settle the type of alignment."]}, "run_times": ["r²SCAN+rVV10 relaxation of a free sheet in VASP, on 8×8 k-points, 2 runs (4 to 7 atoms): 367 to 630 s each on 16 vCPUs (AMD EPYC).", "r²SCAN and HSE06 bands of a free sheet in VASP, on 12×12 k-points, 2 runs (4 to 7 atoms): 353 to 461 s each on 16 vCPUs (AMD EPYC).", "r²SCAN bands of a free sheet with spin–orbit coupling in VASP, on 24×24 k-points, 2 runs (4 to 7 atoms): 667 to 1,059 s each on 16 vCPUs (AMD EPYC, Intel Xeon).", "r²SCAN+rVV10 search for the stack's spacing in VASP, on 2×2 k-points (85 atoms): 2,135 s on 60 vCPUs (Intel Xeon).", "r²SCAN+rVV10 relaxation of the stack in VASP, on 2×2 k-points, 2 runs (85 atoms): 929 to 2,653 s each on 60 vCPUs (Intel Xeon).", "r²SCAN+rVV10 energy and dipole of the stack in VASP, on 2×2 k-points (85 atoms): 657 s on 60 vCPUs (AMD EPYC).", "r²SCAN+rVV10 energy and dipole of the stack's lower sheet in VASP, on 2×2 k-points (36 atoms): 491 s on 60 vCPUs (Intel Xeon).", "r²SCAN+rVV10 energy and dipole of the stack's upper sheet in VASP, on 2×2 k-points (49 atoms): 447 s on 60 vCPUs (AMD EPYC)."]}